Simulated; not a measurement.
{"formula": "SrCu2Ge2", "space_group": "I4/mmm", "property": "relaxed structure and formation energy", "method": {"name": "r²SCAN", "program": "dft", "known_error": "On alloys and other crystals with few anions or none in our tests, it missed measured formation enthalpies by 0.05 eV per atom and volumes by 1.5% on average."}, "notes": ["A learned potential took the relaxation's first steps, and DFT finished it. No distortion of lower symmetry was looked for, except any that an order of spins or orbitals brings, so the crystal may be unstable against one.", "The hull is built from a list of measured and predicted phases of these elements, in the same method. Most of those were relaxed by a learned potential and then loosely by DFT, which in a few left the potential's cell as it was.", "In our tests the cohesive energies of 22 transition metals missed by 0.4 eV per atom on average, and a compound carries its elements' errors in proportion.", "The states at the Fermi level are averaged over about 0.1 eV.", "The formation energy is relative to fcc Sr (ferromagnetic in r²SCAN, unlike the real metal; the moments lower it by about 8 meV per atom), fcc Cu and diamond Ge.", "Our list of phases has no other structure of this formula, so none was compared."], "structure": {"cell": {"a": 4.251, "c": 10.199}, "sites": [["Sr", "2a", 0, 0, 0], ["Cu", "4d", 0, 0.5, 0.25], ["Ge", "4e", 0, 0, 0.3729]], "relaxed_in": "r²SCAN", "before_relaxation": {"source": "a calculated one from the Materials Project", "space_group": "I4/mmm", "cell": {"a": 4.243, "c": 10.233}, "sites": [["Sr", "2a", 0, 0, 0], ["Cu", "4d", 0, 0.5, 0.25], ["Ge", "4e", 0, 0, 0.373]]}}, "values": {"formation_energy_eV_per_atom": -0.403, "energy_above_hull_meV_per_atom": 0, "cohesive_energy_eV_per_atom": 3.87, "band_gap_eV": 0.0, "states_at_fermi_level_per_eV_per_atom": 0.31, "unenhanced_sommerfeld_coefficient_mJ_per_K2_per_mol_of_atoms": 0.72, "density_g_per_cm3": 6.49, "volume_Å3_per_atom": 18.43, "magnetic_order": "none", "dimensions_of_bonding": 3, "is_polar": false, "nearest_neighbours_Å": {"Cu–Ge": 2.47, "Sr–Ge": 3.27}, "neighbours": {"Sr": "8 Ge at 3.27 Å and 8 Cu at 3.32 Å [2 more Ge at 3.80 Å]", "Cu": "4 Ge at 2.47 Å, 4 Cu at 3.01 Å and 4 Sr at 3.32 Å", "Ge": "4 Cu at 2.47 Å, 1 Ge at 2.59 Å and 4 Sr at 3.27 Å [1 more Sr at 3.80 Å]"}, "lowest_mixture_of_other_formulas": [{"formula": "Sr2CuGe3", "space_group": "Fmmm", "share_of_atoms": 0.494, "formation_energy_eV_per_atom": -0.617, "structure_is_from": "Alexandria"}, {"formula": "SrCu9Ge4", "space_group": "I4/mcm", "share_of_atoms": 0.494, "formation_energy_eV_per_atom": -0.168, "structure_is_from": "the Materials Project"}, {"formula": "Ge", "share_of_atoms": 0.012}], "energy_above_that_mixture_meV_per_atom": -15}, "notes_on_the_results": {"notes": ["The relaxed crystal is itself among the listed phases, one from the Materials Project, and the Materials Project or the COD lists a sample in its space group.", "No lower state came from starting with parallel spins."]}, "run_times": {"relaxation_and_ground_state": ["r²SCAN single point, 5 runs (5 atoms): from 6 s (400 k-points, light settings) to 22 s (400 k-points, spin-polarised, light settings) on 4 vCPUs (AMD EPYC), summing to 67 s.", "r²SCAN relaxation (5 atoms, 400 k-points, 6 steps): 34 s on 4 vCPUs (AMD EPYC).", "r²SCAN single point with band energies (5 atoms, 512 k-points, bands at 210 k-points): 16 s on 4 vCPUs (AMD EPYC).", "Together these used 7.8 vCPU-minutes."]}}